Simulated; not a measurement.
{"formula": "TiPd3", "space_group": "P6_3/mmc", "property": "relaxed structure and ground state", "method": {"name": "vdW-DF-cx", "program": "VASP 6.6.1", "in_general": "The crystal is relaxed with density functional theory in VASP, a plane-wave PAW code, using vdW-DF-cx, a nonlocal van der Waals functional, with spin. DFT starts from a learned potential's guess (PET-MAD or PET-OMat) where that lies near the starting structure, and from the starting structure too where the guess goes far. A few collinear magnetic orders are tried wherever a moment survives, and the relaxation keeps the starting symmetry unless such an order lowers it. All this is at 0 K, for perfectly ordered crystals, without zero-point energy, spin–orbit coupling or a Hubbard U. VASP gives the energies, forces and stresses, and our own optimiser moves the atoms and the cell, with the stress corrected for the finite cutoff."}, "structure": {"cell": {"a": 5.48, "c": 8.95}, "sites": [["Ti", "2a", 0, 0, 0], ["Ti", "2c", "1/3", "2/3", 0.25], ["Pd", "6g", 0.5, 0, 0], ["Pd", "6h", 0.8335, 0.667, 0.25]], "relaxed_in": "vdW-DF-cx", "starting_structure": "a calculated one from the Materials Project", "before_relaxation": {"space_group": "P6_3/mmc", "cell": {"a": 5.514, "c": 8.99}, "sites": [["Ti", "2a", 0, 0, 0], ["Ti", "2c", "1/3", "2/3", 0.25], ["Pd", "6g", 0.5, 0, 0], ["Pd", "6h", 0.8335, 0.667, 0.25]]}}, "values": {"volume_Å3_per_atom": 14.54, "density_g_per_cm3": 10.48, "formation_energy_eV_per_atom": -0.68, "band_gap_eV": 0.0, "magnetic_order": "none"}, "notes_on_the_results": {"notes": ["Relaxed TiPd₃: space group P6_3/mmc, 16 atoms in the primitive cell, 14.54 Å³ per atom, 10.48 g/cm³", "Neighbours: Ti1 has 12 Pd at 2.74 Å [cuboctahedron]. Ti2 has 12 Pd at 2.74 Å [anticuboctahedron]. Pd1 has 4 Ti at 2.74 Å and 8 Pd at 2.74 Å [cuboctahedron]. Pd2 has 8 Pd at 2.74 Å and 4 Ti at 2.74 Å [anticuboctahedron]. The shortest Ti–Ti distance is 3.87 Å.", "Formation energy: −0.680 eV per atom, from ω-Ti (space group P6/mmm; vdW-DF-cx puts this form 14 meV per atom lower than hcp Ti) and fcc Pd (space group Fm-3m).", "Magnetism: no moments. No lower state came from starting with parallel spins.", "Band gap (vdW-DF-cx): none, so it is a metal. The density of states at the Fermi level, averaged over about 0.1 eV, is 0.33 per eV per atom."]}, "run_times": {"this_calculation": ["VASP, vdW-DF-cx single point, 4 runs (16 atoms): from 1.7 min (32 k-points, spin-polarised, light settings) to 4.1 min (320 k-points) on 32 vCPUs (AMD EPYC), summing to 12 min.", "The learned potential PET-OMat, finite-difference Hessian to precondition DFT's relaxation, 2 runs (16 atoms): 9 to 10 s each on 4 vCPUs (AMD EPYC).", "VASP, vdW-DF-cx relaxation, 2 runs (16 atoms, 3 steps): 6.5 min (144 k-points) and 7.8 min (320 k-points) on 32 vCPUs.", "VASP, vdW-DF-cx single point with band energies (16 atoms, 245 k-points, bands at 64 k-points): 4.3 min on 32 vCPUs (Intel Xeon).", "Together these used 16 vCPU-hours."]}}